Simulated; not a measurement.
{"formula": "RhPtSn2", "space_group": "Pmc2_1", "property": "Bader charges", "method": {"name": "r²SCAN, with Bader's analysis of the density", "program": "our DFT code", "known_error": "In our tests on over 100 crystals, our DFT code's and VASP's mean charges of an element differed by 0.01 e in the median, and by about 0.3 e at most, in perchlorates, where our DFT code's match a calculation with all the electrons."}, "notes": ["Sites are numbered by element in the order of the structure's list, and are given only where an element's atoms differ by 0.05 e or more.", "A Bader charge is not an oxidation state: in a salt it's usually smaller, and in an alloy it also counts how the atoms share the space.", "Our own script averages the atoms' charges, and gives any maximum of the density on a bond between two like atoms of a non-metal or metalloid to those atoms.", "Electrons between the atoms, as in an electride, count as an atom's unless the density has a maximum there.", "The values leave out spin–orbit coupling."], "values": {"mean_charges_e": {"Rh": -0.68, "Pt": -0.9, "Sn": 0.79}, "charges_of_unlike_sites_e": {"Sn1": 0.83, "Sn2": 0.75}, "mean_basin_volumes_Å3": {"Rh": 19.0, "Pt": 22.0, "Sn": 17.9}}, "structure": {"cell": {"a": 3.987, "b": 6.672, "c": 5.774}, "sites": [["Rh", "2a", 0, 0.0373, 0], ["Pt", "2b", 0.5, 0.4582, 0.0128], ["Sn", "2a", 0, 0.3294, 0.3071], ["Sn", "2b", 0.5, 0.1516, 0.7132]], "relaxed_in": "r²SCAN", "starting_structure": "a calculated one from the Open Quantum Materials Database"}, "ground_state": {"method": "r²SCAN", "program": "our DFT code", "energy_above_hull_meV_per_atom": 19, "magnetic_order": "none"}, "notes_on_the_results": {"notes": ["The remaining notes are on the crystal's structure and ground state.", "The crystal lies 19 meV per atom above another structure of this formula, one built by analogy with a form of IrPtSn₂, in space group P-3m1."]}, "run_times": {"this_property": ["Our DFT code, r²SCAN single point with Bader charges (8 atoms, 540 k-points): 34 s on 4 vCPUs (AMD EPYC)."]}}